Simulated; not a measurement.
{"formula": "Ni15O28", "space_group": "P1", "property": "band gap and magnetic moments under pressure", "method": {"name": "r²SCAN+U (U = 2.4 eV on Ni), from cells of slightly less and more volume with the shape and atoms relaxed, at 0 K", "program": "dft", "known_error": "In our tests of r²SCAN on nine mostly stiff crystals without moments, the gap's dE/d ln V was on average 1.0 eV from the measured one and its dE/dP 7 meV per GPa, though a soft crystal's error per GPa can be many times that, and those tests say nothing of a magnet's slopes."}, "notes": ["The remaining notes are on the crystal's structure and ground state.", "In our tests on oxides of divalent Mn or Ni, the gap in r²SCAN with a U was mostly too narrow, by up to 1.8 eV.", "r²SCAN+U can choose the wrong magnetic order, or give one to a crystal that really has none.", "With a U, an order of the d orbitals can distort a crystal far more than it really does."], "caution": "The crystal's structure or ground state is in some doubt; see the notes after the results.", "structure": {"cell": {"a": 7.458, "b": 8.086, "c": 8.522, "alpha": 105.38, "beta": 106.18, "gamma": 102.94}, "sites": [["Ni", "1a", 0, 0, 0], ["Ni", "1a", 0.0003, 0.4985, 0.9956], ["Ni", "1a", 0.0727, 0.2117, 0.7842], ["Ni", "1a", 0.1437, 0.9267, 0.5653], ["Ni", "1a", 0.2156, 0.6418, 0.3494], ["Ni", "1a", 0.2904, 0.3572, 0.1407], ["Ni", "1a", 0.36, 0.0708, 0.9261], ["Ni", "1a", 0.4275, 0.7851, 0.708], ["Ni", "1a", 0.5003, 0.499, 0.4965], ["Ni", "1a", 0.5713, 0.2114, 0.2852], ["Ni", "1a", 0.6359, 0.9236, 0.0694], ["Ni", "1a", 0.7083, 0.6395, 0.8531], ["Ni", "1a", 0.785, 0.3552, 0.6408], ["Ni", "1a", 0.8582, 0.0705, 0.4266], ["Ni", "1a", 0.9258, 0.782, 0.2097], ["O", "1a", 0.0276, 0.2513, 0.9939], ["O", "1a", 0.0473, 0.4348, 0.787], ["O", "1a", 0.0931, 0.9903, 0.7978], ["O", "1a", 0.118, 0.1553, 0.5767], ["O", "1a", 0.1704, 0.6997, 0.5578], ["O", "1a", 0.1908, 0.8606, 0.3392], ["O", "1a", 0.2399, 0.4142, 0.3464], ["O", "1a", 0.2654, 0.5781, 0.1434], ["O", "1a", 0.3051, 0.1264, 0.1322], ["O", "1a", 0.3367, 0.297, 0.9312], ["O", "1a", 0.377, 0.8425, 0.9175], ["O", "1a", 0.4068, 0.0126, 0.7204], ["O", "1a", 0.4476, 0.5567, 0.7012], ["O", "1a", 0.4788, 0.7261, 0.5025], ["O", "1a", 0.5222, 0.2722, 0.4912], ["O", "1a", 0.5518, 0.4394, 0.2904], ["O", "1a", 0.5929, 0.9848, 0.278], ["O", "1a", 0.6212, 0.1519, 0.0767], ["O", "1a", 0.658, 0.6967, 0.0608], ["O", "1a", 0.6949, 0.8712, 0.8661], ["O", "1a", 0.7349, 0.417, 0.8468], ["O", "1a", 0.762, 0.5819, 0.6475], ["O", "1a", 0.809, 0.1267, 0.6327], ["O", "1a", 0.8315, 0.2958, 0.4316], ["O", "1a", 0.8802, 0.8426, 0.4165], ["O", "1a", 0.9023, 0.0089, 0.2106], ["O", "1a", 0.9524, 0.5605, 0.2041], ["O", "1a", 0.9691, 0.747, 0.0007]], "relaxed_in": "r²SCAN+U (U = 2.4 eV on Ni)", "starting_structure": "a guess, made by putting other elements into another crystal's structure, and relaxing or resizing it with learned potentials"}, "values": {"gap_slope_with_pressure_meV_per_GPa": -50.4, "gap_slope_with_log_volume_eV": 1.72, "least_direct_gap_slope_with_log_volume_eV": null, "log_moment_slope_with_log_volume": -0.11, "hydrostatic_bulk_modulus_GPa": 34.1}, "ground_state": {"method": "r²SCAN+U", "program": "dft", "energy_above_hull_meV_per_atom": 140, "band_gap_eV": 0.69, "magnetic_order": "ferrimagnetic", "kind_of_order_is_decided_in_this_method": false}, "notes_on_the_results": {"notes": ["With 2% less and more volume (steps of 0.02 in ln V), and the shape and atoms relaxed, in the same magnetic order, the pressure changes by +0.74 and −0.62 GPa, which is a bulk modulus of 34.1 GPa. Each 1% of volume changes a by 0.43%, b by 0.32% and c by 0.30%, and the angles too.", "The r²SCAN+U gap changes by −35 meV when squeezed and by +34 meV when stretched, so dE/d ln V is 1.72 eV and dE/dP is −50.4 meV per GPa.", "The least direct gap is given no slope, since the cell folds the bands of a smaller one.", "The integral of the spin density's size, which is 0.12 μB per atom, changes by +0.22% when squeezed and by −0.21% when stretched, so d ln m/d ln V is −0.11. The net moment doesn't change.", "The remaining notes are on the crystal's structure and ground state.", "The crystal's relaxation began in space group P-1 with 43 atoms in the primitive cell, and didn't keep that symmetry.", "The magnetic order is undecided, since the lowest states are too close to rank with confidence.", "Against the structure on which the magnetic orders were first compared, the lowest one's relaxation strains the crystal by up to 1.1% and shifts atoms by up to 0.12 Å."]}, "run_times": {"this_property": ["r²SCAN+U relaxation in a fixed cell, 9 runs (43 atoms, 100 k-points, spin-polarised): from 5.8 min (4 steps) to 11 min (7 steps) on 16 vCPUs (AMD EPYC), summing to 78 min.", "r²SCAN+U single point with band energies, 3 runs (43 atoms, 100 k-points, bands at 57 k-points, spin-polarised): 2.8 to 3.0 min each on 16 vCPUs (AMD EPYC), summing to 8.6 min.", "Together these used 23 vCPU-hours."]}}